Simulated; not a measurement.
{"formula": "V4MnGa", "space_group": "P4/mmm", "property": "relaxed structure and formation energy", "method": {"name": "r²SCAN", "program": "dft", "known_error": "On magnetic metals in our tests, it missed measured formation enthalpies by 0.08 eV per atom and volumes by 2% on average. Its competing phases and elements may have used any of our builds. Put on one zero, their energies agreed within 0.13 meV per atom in nine of ten, but about one magnetic run in fifty ended in another state."}, "notes": ["A learned potential took the relaxation's first steps, and DFT finished it. No distortion of lower symmetry was looked for, except any that an order of spins or orbitals brings, so the crystal may be unstable against one.", "The hull is built from a list of measured and predicted phases of these elements, in the same method. Most of those were relaxed by a learned potential and then loosely by DFT, which in a few left the potential's cell as it was.", "In our tests the cohesive energies of 22 transition metals missed by 0.4 eV per atom on average, and a compound carries its elements' errors in proportion.", "The states at the Fermi level are averaged over about 0.1 eV.", "A label such as V1 counts that element's sites, in the structure's order.", "The formation energy is relative to bcc V, antiferromagnetic δ-Mn (lower in r²SCAN than its usual form) and α-Ga.", "Our list of phases has no other structure of this formula, so none was compared.", "r²SCAN can give a metal moments that are too large, or that the real one lacks, and can choose the wrong order.", "r²SCAN's large moments on V made several metals' volumes over 5% too large in our tests."], "structure": {"cell": {"a": 3.1, "c": 8.646}, "sites": [["V", "2g", 0, 0, 0.3337], ["V", "2h", 0.5, 0.5, 0.1745], ["Mn", "1a", 0, 0, 0], ["Ga", "1d", 0.5, 0.5, 0.5]], "relaxed_in": "r²SCAN", "before_relaxation": {"source": "a calculated one from the Open Quantum Materials Database", "space_group": "P4/mmm", "cell": {"a": 2.991, "c": 8.694}, "sites": [["V", "2g", 0, 0, 0.3212], ["V", "2h", 0.5, 0.5, 0.1625], ["Mn", "1a", 0, 0, 0], ["Ga", "1d", 0.5, 0.5, 0.5]]}}, "values": {"formation_energy_eV_per_atom": -0.166, "energy_above_hull_meV_per_atom": 94, "cohesive_energy_eV_per_atom": 4.29, "band_gap_eV": 0.0, "states_at_fermi_level_per_eV_per_atom": 0.74, "unenhanced_sommerfeld_coefficient_mJ_per_K2_per_mol_of_atoms": 1.75, "density_g_per_cm3": 6.56, "volume_Å3_per_atom": 13.85, "magnetic_order": "antiferromagnetic", "kind_of_order_is_decided_in_this_method": true, "net_moment_μB_per_formula_unit": 0.0, "dimensions_of_bonding": 3, "is_polar": false, "nearest_neighbours_Å": {"V–V": 2.59, "V–Ga": 2.62, "V–Mn": 2.66}, "neighbours": {"V1": "9 V (4 at 2.59, 1 at 2.88 and 4 at 3.10 Å), 4 Ga at 2.62 Å and 1 Mn at 2.89 Å", "V2": "9 V (4 at 2.59, 1 at 3.02 and 4 at 3.10 Å), 4 Mn at 2.66 Å and 1 Ga at 2.81 Å", "Mn": "10 V (8 at 2.66 and 2 at 2.89 Å) and 4 Mn at 3.10 Å", "Ga": "10 V (8 at 2.62 and 2 at 2.81 Å)"}, "shortest_distances_of_other_pairs_Å": {"Ga–Ga": 3.1}, "lowest_mixture_of_other_formulas": [{"formula": "V3Ga", "space_group": "Fm-3m", "share_of_atoms": 0.667, "formation_energy_eV_per_atom": -0.278, "structure_is_from": "our own calculations"}, {"formula": "VMn", "space_group": "Pm-3m", "share_of_atoms": 0.333, "formation_energy_eV_per_atom": -0.224, "structure_is_from": "the Materials Project"}], "energy_above_that_mixture_meV_per_atom": 94}, "run_times": {"relaxation_and_ground_state": ["The learned potential PET-OMat, first guess at the structure, which DFT may not use (6 atoms): 12 s on 4 vCPUs (AMD EPYC).", "r²SCAN single point (6 atoms, 128 k-points, spin-polarised): 30 s on 4 vCPUs (Intel Xeon).", "r²SCAN relaxation, 3 runs (spin-polarised): from 8 s (6 atoms, 486 k-points, 8 steps) to 21 s (12 atoms, 216 k-points, 7 steps) on 16 vCPUs (AMD EPYC), summing to 41 s.", "r²SCAN single point, 22 runs (spin-polarised): from 16 s (6 atoms, 648 k-points, light settings) to 92 s (12 atoms, 400 k-points, light settings) on 4 vCPUs (Intel Xeon), summing to 13 min.", "r²SCAN single point, 13 runs (12 atoms, spin-polarised): from 7 s (512 k-points) to 25 s (300 k-points, light settings) on 16 vCPUs, summing to 3.1 min.", "r²SCAN single point with band energies (12 atoms, 512 k-points, bands at 162 k-points, spin-polarised): 20 s on 16 vCPUs (AMD EPYC).", "Together these used 2.0 vCPU-hours."]}}